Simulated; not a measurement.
{"formula": "La2Si2O7", "space_group": "P-1", "property": "core-level shift in X-ray photoemission", "of": {"line": "O 1s", "reference": "IrO₂, in space group 136"}, "method": {"name": "r²SCAN without spin–orbit coupling, with a core electron taken out of one atom in a supercell of 88 atoms, and the valence electrons relaxed (ΔSCF). Our own script subtracts the reference crystal's result", "program": "VASP 6.6.1, with our DFT code and pydefect 0.10.1 for a charged supercell's images", "known_error": "In our tests on 16 lines of oxides with a gap, 11 shifts were 0.4 to 1.5 eV above the measured ones, by 1.1 on average, and the others, which were Ti's and those of the narrow-gap Bi₂O₂Se, were up to 0.8 below them."}, "notes": ["The hole leaves the supercell charged. The screening part includes a correction of +0.55 eV for its periodic images, with the electrons' permittivity of 3.4 to 3.5 that our DFT code gives in r²SCAN.", "Counted from the valence band's top, as the known error's measurements of such crystals are too, a shift tells as much of that top as of the atom's charge. Counted from the Fermi level, as most spectra are, the line would lie higher by up to that top's real distance from the conduction band. The top is r²SCAN's, whose error differs between kinds of state, so a small shift between two crystals with unlike tops may be the functional's.", "The sites of O are numbered as the structure lists them, and a value without a site is the mean over its atoms.", "A positive shift is a higher binding energy than the reference's. The initial-state part is from the level's depth in the ground state, and the screening part is positive where the hole is screened less well than in the reference. Satellites, vibrations and surfaces are left out.", "The level's depth is from the crystal's own cell, and the screening part from two runs of the supercell with the same settings, with the hole and without. There the hole's atom is a species of its own, and the others may have softer PAW files.", "The reference was calculated at its measured structure.", "The remaining notes are on the crystal's structure and ground state.", "The gap in r²SCAN is typically 20 to 30% too narrow, by our tests."], "structure": {"cell": {"a": 6.82, "b": 6.875, "c": 12.517, "alpha": 82.84, "beta": 88.3, "gamma": 88.88}, "sites": [["La", "2i", 0.0809, 0.3337, 0.1558], ["La", "2i", 0.2377, 0.7152, 0.3517], ["La", "2i", 0.3226, 0.2631, 0.8615], ["La", "2i", 0.3692, 0.8671, 0.6394], ["Si", "2i", 0.1625, 0.8141, 0.0885], ["Si", "2i", 0.1634, 0.1942, 0.4118], ["Si", "2i", 0.2268, 0.3956, 0.6068], ["Si", "2i", 0.4302, 0.7844, 0.8962], ["O", "2i", 0.0037, 0.3266, 0.9517], ["O", "2i", 0.0182, 0.8663, 0.6546], ["O", "2i", 0.0608, 0.9817, 0.1499], ["O", "2i", 0.0766, 0.4155, 0.7086], ["O", "2i", 0.0926, 0.2832, 0.5242], ["O", "2i", 0.2937, 0.6384, 0.8385], ["O", "2i", 0.2974, 0.3521, 0.3363], ["O", "2i", 0.2995, 0.9035, 0.9827], ["O", "2i", 0.3035, 0.5971, 0.5423], ["O", "2i", 0.3085, 0.67, 0.1655], ["O", "2i", 0.3072, 0.0053, 0.447], ["O", "2i", 0.3804, 0.3151, 0.045], ["O", "2i", 0.4026, 0.2505, 0.6531], ["O", "2i", 0.4886, 0.9621, 0.8039]], "relaxed_in": "r²SCAN", "starting_structure": "a measured one from the Crystallography Open Database"}, "values": {"binding_energy_from_the_valence_band_top_eV": 528.48, "binding_energy_shift_eV": -1.52, "initial_state_part_eV": -3.8, "screening_part_eV": 2.28, "binding_energy_from_the_valence_band_top_by_site_eV": {"O1": 528.22, "O2": 528.24, "O3": 527.77, "O4": 528.33, "O5": 529.89, "O6": 528.41, "O7": 528.28, "O8": 529.64, "O9": 528.28, "O10": 528.17, "O11": 528.68, "O12": 528.21, "O13": 528.47, "O14": 528.14}, "binding_energy_shift_by_site_eV": {"O1": -1.78, "O2": -1.76, "O3": -2.23, "O4": -1.67, "O5": -0.11, "O6": -1.59, "O7": -1.72, "O8": -0.36, "O9": -1.72, "O10": -1.83, "O11": -1.32, "O12": -1.79, "O13": -1.53, "O14": -1.86}, "initial_state_part_by_site_eV": {"O1": -3.97, "O2": -4.01, "O3": -4.43, "O4": -3.85, "O5": -2.76, "O6": -3.78, "O7": -3.9, "O8": -3.01, "O9": -4.01, "O10": -4.01, "O11": -3.54, "O12": -4.07, "O13": -3.76, "O14": -4.06}, "screening_part_by_site_eV": {"O1": 2.19, "O2": 2.25, "O3": 2.2, "O4": 2.18, "O5": 2.65, "O6": 2.19, "O7": 2.18, "O8": 2.65, "O9": 2.29, "O10": 2.18, "O11": 2.22, "O12": 2.28, "O13": 2.23, "O14": 2.2}, "counted_from": "the valence band's top", "reference_counted_from": "the Fermi level"}, "ground_state": {"method": "r²SCAN", "program": "our DFT code", "energy_above_hull_meV_per_atom": 0, "magnetic_order": "none"}, "run_times": {"this_property": ["Our DFT code, r²SCAN DFPT permittivity and Born charges with their ground state (44 atoms, 16 k-points, further k-points of its own for the field's response): 4 s on one H100 GPU.", "pydefect, image-charge correction: 2 s on 4 vCPUs (Intel Xeon).", "Its runs, timed or not, include those on its reference."]}}